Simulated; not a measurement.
{"formula": "Ca2SnO4", "space_group": "Pbam", "property": "point defect", "of": {"defect": "interstitial Sn"}, "method": {"name": "DD-RSH-CAM supercell at one k-point, with the atoms relaxed from where r²SCAN left them after a search in PBEsol, and corrected for its size, with r²SCAN's changes of energy in a larger supercell of 224 atoms", "program": "VASP 6.6.1, with our DFT code for the band gap and the permittivities, and pydefect 0.10.1 for the correction", "known_error": "This sort of defect wasn't checked systematically, but donors' levels deeper than 0.1 eV were 0.4 eV from measured ones on average, and anion vacancies' 0.2 eV; those tests had no larger supercell and no relaxation in the hybrid."}, "notes": ["Charges from +4 to −2 were calculated, in a supercell of 84 atoms whose images lie 11.3 Å apart. There, at one mean-value k-point, away from Γ, VASP relaxed 41 defect structures with PBEsol, and then, with r²SCAN, the best at each charge that the defect held. A relaxation stops, often at its first step in the second functional, once it is predicted to gain under 4 meV more in the first or 8 meV in the second, and that gain is counted. One that runs out of steps may have up to 50 meV left. The size correction (after Kumagai and Oba) uses a static permittivity of 10.6 to 12.8 by axis.", "The remaining notes are on the crystal's structure and ground state.", "The gap in r²SCAN is typically 20 to 30% too narrow, by our tests."], "structure": {"cell": {"a": 5.743, "b": 9.717, "c": 3.266}, "sites": [["Ca", "4g", 0.0702, 0.3184, 0], ["Sn", "2b", 0, 0, 0.5], ["O", "4g", 0.2274, 0.0483, 0], ["O", "4h", 0.1357, 0.8073, 0.5]], "relaxed_in": "r²SCAN", "starting_structure": "a measured one from the Crystallography Open Database"}, "values": {"host_band_gap_eV": 5.96, "stable_charges": [4, 3, 2, 1, 0, -2], "further_charges_may_be_stable": true, "transition_levels": [{"charges": "+4/+3", "above_valence_band_eV": 3.63, "below_conduction_band_eV": 2.33}, {"charges": "+3/+2", "above_valence_band_eV": 3.63, "below_conduction_band_eV": 2.32}, {"charges": "+2/+1", "above_valence_band_eV": 4.31, "below_conduction_band_eV": 1.64}, {"charges": "+1/0", "above_valence_band_eV": 4.52, "below_conduction_band_eV": 1.44}, {"charges": "0/-2", "above_valence_band_eV": 4.81, "below_conduction_band_eV": 1.14}], "capture_of_a_carrier": {"charge_before": 3, "captures": "hole", "zero_phonon_line_eV": 3.63, "relaxation_energy_eV": 1.95, "mean_phonon_energy_meV": 53, "huang_rhys_factor": 36.9, "classical_barrier_to_nonradiative_capture_eV": 0.36, "emission_peak_if_radiative_eV": 1.68, "emission_width_at_300_K_eV": 0.86}}, "ground_state": {"method": "r²SCAN", "program": "our DFT code", "energy_above_hull_meV_per_atom": 0, "magnetic_order": "none"}, "notes_on_the_results": {"notes": ["VASP then relaxed the perfect cell and seven of the defect's structures in DD-RSH-CAM, on the same lattice. The perfect cell's atoms moved by up to 0.02 Å, which gained 0.23 eV, and the defect's structures were given the same moves beforehand. The valence-band top is the perfect cell's highest level, moved by r²SCAN's step from its k-point to the true top. The gap of 5.96 eV is DD-RSH-CAM's by our DFT code on r²SCAN's structure, plus the 0.10 eV by which relaxing widened it at the cell's k-point. These values leave out spin–orbit coupling, which hardly changes the ground state's gap. DD-RSH-CAM's share of exact exchange falls from 100% at short range to 27% at long range, which is the inverse of the crystal's electronic permittivity, and is half way between at 0.3 Å.", "With r²SCAN, VASP also relaxed the states that are stable or nearly so in a larger supercell, of 224 atoms whose images lie 15.0 Å apart, and corrected them likewise. That changed their energies by +0.04 eV at +4, −0.05 eV at +3, −0.13 eV at +2, −0.08 eV at +1, −0.02 eV at 0, −0.08 eV at −1 and −0.23 eV at −2. DD-RSH-CAM wasn't run in that cell, and its energies at those charges are given the same changes. A still larger cell might move a level by up to as much again, either way.", "As the Fermi level rises through the gap, the defect's charge goes from +4 to +3, then +2, then +1, then 0, then −2. (+4/+3) lies 3.63 eV above the valence-band top and 2.33 eV below the conduction-band bottom. (+3/+2) lies 3.63 eV above the valence-band top and 2.32 eV below the conduction-band bottom. (+2/+1) lies 4.31 eV above the valence-band top and 1.64 eV below the conduction-band bottom. (+1/0) lies 4.52 eV above the valence-band top and 1.44 eV below the conduction-band bottom. (0/−2) lies 4.81 eV above the valence-band top and 1.14 eV below the conduction-band bottom. It takes more than one electron at once, but there the charge −1 lies 0.03 eV higher, so near that a negative U isn't shown.", "Counting from the valence-band top, the study from r²SCAN's energies, in HSE06's gap of 4.5 eV, has (+4/+3) at 2.51 eV; (+3/+2) at 2.69 eV; (+2/+1) at 3.22 eV; (+1/0) at 3.36 eV; (0/−1) at 3.86 eV; (−1/−2) at 3.89 eV. That puts (+4/+3) 1.98 eV, (+3/+2) 1.80 eV, (+2/+1) 1.28 eV, (+1/0) 1.13 eV, (0/−1) 0.64 eV and (−1/−2) 0.60 eV below HSE06's conduction-band bottom.", "At a charge of +2, it has 3 O at 2.05 to 2.30 Å. At a charge of +1, with one unpaired electron, it has 4 O at 2.04 to 2.29 Å, and one Sn atom has moved 1.3 Å away from it. At a charge of +3, with one unpaired electron and 43% of the atoms' spin on one Sn, it has 5 O at 2.06 to 2.23 Å, and one Ca atom has moved 2.3 Å away from it. At a charge of 0, it has 4 O at 2.07 to 2.38 Å, and one Sn atom has moved 1.3 Å away from it. At a charge of +4, it has 6 O at 2.03 to 2.16 Å, and one Ca atom has moved 2.6 Å away from it.", "The defect's own relaxation in DD-RSH-CAM gained 0.11 eV at +4, 0.08 eV at +3, 0.11 eV at +2, 0.11 eV at +1, 0.09 eV at 0, 0.07 eV at −1 and 0.05 eV at −2.", "At a charge of +3 the defect can capture a hole from the valence-band top, which frees 3.63 eV. The atoms then move, by 5.7 amu^½ Å in mass-weighted distance, and give 1.95 eV to phonons, so the emission peaks at 1.68 eV. Of that relaxation, 0.58 eV is the correction for the cell's size, mostly for the ions' polarisation beyond it. The motion and its forces are only those within the cell. By the forces that set off that motion, the phonons' mean energy is 53 meV, and so the Huang–Rhys factor is 37. That makes the band 0.75 eV wide at half its height in the cold, and 0.86 eV at 300 K. The two states' parabolas cross 0.36 eV up, which is the classical barrier to capture without light. Any error in DD-RSH-CAM's gap passes into these energies. Stiff modes rule the phonons' mean energy, so the Huang–Rhys factor is a lower bound. This hybrid's light wasn't checked against measurement.", "Each charge's spin was chosen in PBEsol, at a k-point that splits degenerate levels, so a higher one may be the true one. Only its likeliest places were calculated, so a lower one may have been missed. At a charge of +3 and +4 it has pushed one Ca so far that it may have taken that atom's site, and left that atom as the interstitial. The two may then cost less apart. Only the nearest neighbours are listed, so longer bonds may be left out.", "The charges +3 and +1 are stable by 0.10 eV at most, which is within this method's error, so they may not all be stable. In our tests on nine oxides of Zn, Cd or main-group metals, DD-RSH-CAM's gap was always wider than the measured one, by 0.7 eV on average. So this gap may be too wide, and levels may lie nearer one edge or both than is given."]}, "run_times": {"this_property": ["Our DFT code, r²SCAN DFPT permittivity and Born charges with their ground state (14 atoms, 60 k-points, further k-points of its own for the field's response): 21 s on 16 vCPUs (Intel Xeon).", "Our DFT code, RPA@r²SCAN dielectric matrix at one q-point with its ground state (14 atoms, 4 k-points, 760 empty bands, 150 eV screening cutoff): 17 s on 16 vCPUs (AMD EPYC).", "Our DFT code, DD-RSH-CAM single point (14 atoms, 30 k-points): 34 s on 16 vCPUs (AMD EPYC).", "Our DFT code, DD-RSH-CAM's screened stand-in single point with band energies (14 atoms, 30 k-points, bands at 7 k-points): 59 s on 16 vCPUs (AMD EPYC).", "Our DFT code, r²SCAN single point (14 atoms, 60 k-points): 6 s on 4 vCPUs (Intel Xeon 6975P-C).", "Our DFT code, HSE06 single point with band energies (14 atoms, 30 k-points, bands at 7 k-points): 50 s on 16 vCPUs (AMD EPYC).", "Our DFT code, r²SCAN single point with band energies (14 atoms, 135 k-points, bands at 4 k-points): 12 s on 4 vCPUs (AMD EPYC).", "Our DFT code, r²SCAN DFPT Γ-point phonons, permittivity and Born charges with their ground state (14 atoms, 60 k-points, further k-points of its own for the field's response): 73 s on 4 vCPUs (Intel Xeon).", "pydefect, finite-size charge corrections, 52 runs: 2 to 3 s each on 4 vCPUs, summing to 1.8 min.", "Its runs, timed or not, include those on the perfect crystal, and the semilocal search for the defect's structures."]}}